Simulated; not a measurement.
{"formula": "Co2FeSe4", "space_group": "Cm", "property": "band gap", "method": {"name": "HSE06, without phonons or spin–orbit coupling", "program": "dft", "known_error": "In our tests HSE06 left no gap in two magnets that are measured to have one of about 1 eV or more."}, "notes": ["The calculation keeps the crystal's symmetry, so it could miss a gap that needs orbitals or charges to order, or atoms to pair.", "The remaining notes are on the crystal's structure and ground state.", "Without a U, r²SCAN can turn an insulating sulfide or selenide with moments into a metal, as r²SCAN did GaV₄S₈ in our tests, though most such metals had no gap in HSE06 either.", "r²SCAN can give a metal moments that are too large, or that the real one lacks, and can choose the wrong order."], "caution": "The crystal's structure or ground state is in some doubt; see the notes after the results.", "values": {"band_gap_eV": 0.0}, "structure": {"cell": {"a": 12.481, "b": 3.649, "c": 6.19, "beta": 120.09}, "sites": [["Co", "2a", 0, 0, 0], ["Co", "2a", 0.2754, 0, 0.2854], ["Fe", "2a", 0.5104, 0, 0.5561], ["Se", "2a", 0.1367, 0, 0.8392], ["Se", "2a", 0.3765, 0, 0.7452], ["Se", "2a", 0.6213, 0, 0.2934], ["Se", "2a", 0.8922, 0, 0.2405]], "relaxed_in": "r²SCAN", "starting_structure": "a calculated one from the Alexandria database"}, "ground_state": {"method": "r²SCAN", "program": "dft", "energy_above_hull_meV_per_atom": 93, "band_gap_eV": 0.0, "magnetic_order": "antiferromagnetic"}, "notes_on_the_results": {"notes": ["The remaining notes are on the crystal's structure and ground state.", "Another structure of this formula, one from the Materials Project in space group C2/m, lies 28 meV per atom below the crystal.", "In its magnetic order, a distortion strains the crystal by up to 1.5% and shifts atoms by up to 0.05 Å, which is averaged out in the structure that is given."]}, "run_times": {"this_property": ["HSE06 single point with band energies (14 atoms, 72 k-points, bands at 12 k-points, spin-polarised): 3.6 h on 16 vCPUs (Intel Xeon).", "PBEsol+U single point, 6 runs (14 atoms, 12 k-points, spin-polarised): 17 s to 2.3 min each on 4 vCPUs (Intel Xeon), summing to 3.9 min.", "PBEsol+U search for the lowest filling of the orbitals (14 atoms, 12 k-points, spin-polarised, light settings): 11 min on 4 vCPUs (Intel Xeon).", "HSE06 single point with band energies (14 atoms, 72 k-points, bands at 12 k-points, spin-polarised): 4.5 min on 16 vCPUs (Intel Xeon).", "Together these used 60 vCPU-hours."]}}